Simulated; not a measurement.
{"formula": "Cd4BeS5", "space_group": "I-4", "property": "point defect", "of": {"defect": "Al on Be's site"}, "method": {"name": "HSE06 supercell at one k-point, with the atoms held where r²SCAN left them after a search in PBEsol, and corrected for its size", "program": "VASP 6.6.1, with our DFT code for the band gap and the permittivities, and pydefect 0.10.1 for the correction"}, "notes": ["Charges from +1 to −1 were calculated, in a supercell of 50 atoms whose images lie 10.6 Å apart. There, at one mean-value k-point, away from Γ, VASP relaxed seven defect structures with PBEsol, and then, with r²SCAN, the best at each charge that the defect held. A relaxation stops, often at its first step in the second functional, once it is predicted to gain under 4 meV more in the first or 8 meV in the second, and that gain is counted. One that runs out of steps may have up to 50 meV left. The size correction (after Kumagai and Oba) uses a static permittivity of 9.1.", "Only the nearest neighbours are listed, so longer bonds may be left out.", "The remaining notes are on the crystal's structure and ground state.", "The gap in r²SCAN is typically 20 to 30% too narrow, by our tests."], "caution": "Some of these results are doubtful; see the notes after them.", "values": {"host_band_gap_eV": 2.6, "stable_charges": [1, 0], "transition_levels": [{"charges": "+1/0", "above_valence_band_eV": 2.56, "below_conduction_band_eV": 0.03, "kind": "shallow donor"}]}, "structure": {"cell": {"a": 8.922, "c": 5.691}, "sites": [["Cd", "8g", 0.1045, 0.2902, 0.4999], ["Be", "2a", 0, 0, 0], ["S", "2c", 0, 0.5, 0.25], ["S", "8g", 0.0837, 0.8217, 0.786]], "relaxed_in": "r²SCAN", "starting_structure": "a calculated one, made by putting other elements into a structure from the Materials Project or the Crystallography Open Database and relaxing it with the learned potential PET-OMat"}, "ground_state": {"method": "r²SCAN", "program": "our DFT code", "energy_above_hull_meV_per_atom": 25, "magnetic_order": "none"}, "notes_on_the_results": {"notes": ["VASP then ran HSE06 on two of the defect's structures and on the perfect cell, with the atoms held. Those are the states that were stable in r²SCAN or might become so, and the hybrid hasn't tested any other charge. The valence-band top is the perfect cell's highest level, moved by r²SCAN's step from its k-point to the true top, and the gap of 2.6 eV is HSE06's by our DFT code.", "As the Fermi level rises through the gap, the defect's charge goes from +1 to 0. (+1/0) is shallow: no deeper state of its electron was found, and a hydrogen-like model with a calculated band mass of 0.2 free-electron masses binds it by roughly 0.033 eV. No negative state was found to be stable in the gap.", "Counting from the valence-band top, the study from r²SCAN's energies, in the same gap, has (+1/0) shallow, about 0.033 eV from the conduction-band bottom by a hydrogen-like model.", "At a charge of +1, it has 4 S at 2.27 Å, where Be had 4 S at 2.14 Å.", "In HSE06 some of the charge is in a band at a charge of 0, so that state is left out.", "At a charge of −1 the extra electrons spread widely from each of the search's usual starting structures that settled in PBEsol, whose conduction band lies too low. So two distorted starting structures were relaxed again at a k-point where that band lies 0.87 eV higher. The lowest structure that kept those electrons localised gave no such state back at the usual k-point, with its atoms held. A DX centre isn't ruled out.", "These further numbers aren't settled. A state at a charge of 0 isn't counted, since some of the charge is in a band. If it is counted, then by HSE06's own states, at +1 and 0, (+1/0) lies 0.52 eV inside the conduction band. The energy of so spread an electron depends on the cell. At its one k-point, the perfect crystal's lowest empty level lies 0.87 eV above the conduction-band bottom, and the electron gains up to 0.12 eV by exchange with itself.", "A shallow level's depth isn't the hybrid's own, since the model takes its mass and permittivity from the study in r²SCAN. HSE06 often makes so wide a gap too narrow, by a few tenths of an eV or, in the widest, by over 2 eV, so levels may lie further from one edge or both than is given, and one just inside the true gap may be missed."], "on_the_method": {"known_error": "Twenty donors' levels were 0.13 eV from measured ones on average, but the eight deeper than 0.1 eV were 0.3 off and the worst 1.2."}}, "run_times": {"this_property": ["Our DFT code, r²SCAN single point (10 atoms, 45 k-points): 7 s on 4 vCPUs (Intel Xeon 6975P-C).", "Our DFT code, HSE06 single point (10 atoms, 45 k-points): 35 s on 16 vCPUs (AMD EPYC).", "Our DFT code, r²SCAN single point with band energies (10 atoms, 5×5×5 k-mesh, bands at 4 k-points): 13 s on 4 vCPUs (AMD EPYC).", "Our DFT code, r²SCAN DFPT Γ-point phonons, permittivity and Born charges with their ground state (10 atoms, 81 k-points, further k-points of its own for the field's response): 49 s on 16 vCPUs (AMD EPYC).", "pydefect, finite-size charge corrections, 8 runs: 2 to 3 s each on 4 vCPUs (AMD EPYC), summing to 22 s.", "Its runs, timed or not, include those on the perfect crystal, and the semilocal search for the defect's structures."]}}